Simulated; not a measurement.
{"formula": "C18H9Cl3N6O3", "space_group": "P-1", "property": "electric field gradients and quadrupole couplings", "method": {"name": "r²SCAN+rVV10", "program": "dft", "known_error": "In our tests on 74 crystals, 83 quadrupole couplings of various elements lay typically 10% from the measured ones, and within 25% four times in five, though small ones can be far off."}, "notes": ["The gradients are for atoms at rest. Vzz is the tensor's principal value of largest size. A coupling is the size of eQVzz/h, for the isotope's tabulated quadrupole moment Q (Stone, IAEA, INDC(NDS)-0833, 2021). A site's number counts its element's sites in the structure's order.", "Our tests had no ²H, and no ¹⁴N in a molecule. Where water or a CH₃, NH₃ or NH₄ group turns, a measured coupling is an average, and can be far smaller.", "The remaining notes are on the crystal's structure and ground state.", "In a crystal of molecules, the gap in r²SCAN+rVV10 was typically 35 to 45% narrower than by G₀W₀ in our tests."], "caution": "Some of these results are doubtful; see the notes after them.", "structure": {"cell": {"a": 9.573, "b": 10.386, "c": 10.846, "alpha": 73.29, "beta": 67.72, "gamma": 69.59}, "sites": [["C", "2i", 0.0013, 0.3254, 0.0999], ["C", "2i", 0.0177, 0.511, 0.2162], ["C", "2i", 0.0942, 0.1012, 0.8714], ["C", "2i", 0.1022, 0.1325, 0.9842], ["C", "2i", 0.131, 0.6062, 0.8058], ["C", "2i", 0.1464, 0.4402, 0.1234], ["C", "2i", 0.1938, 0.9692, 0.4968], ["C", "2i", 0.1992, 0.9813, 0.8255], ["C", "2i", 0.2125, 0.0501, 0.0489], ["C", "2i", 0.2311, 0.0027, 0.5948], ["C", "2i", 0.228, 0.6897, 0.3646], ["C", "2i", 0.3138, 0.1279, 0.3371], ["C", "2i", 0.3109, 0.895, 0.8865], ["C", "2i", 0.316, 0.9326, 0.9969], ["C", "2i", 0.3497, 0.157, 0.4372], ["C", "2i", 0.3456, 0.6115, 0.422], ["C", "2i", 0.3982, 0.772, 0.1769], ["C", "2i", 0.4782, 0.3058, 0.7699], ["H", "2i", 0.0019, 0.1628, 0.8269], ["H", "2i", 0.0265, 0.5859, 0.2627], ["H", "2i", 0.1282, 0.893, 0.5248], ["H", "2i", 0.2438, 0.6265, 0.7786], ["H", "2i", 0.2146, 0.0711, 0.1402], ["H", "2i", 0.323, 0.5461, 0.5215], ["H", "2i", 0.347, 0.1807, 0.2328], ["H", "2i", 0.3585, 0.3028, 0.8276], ["H", "2i", 0.3889, 0.7996, 0.8513], ["O", "2i", 0.0195, 0.759, 0.9617], ["O", "2i", 0.1828, 0.9366, 0.7234], ["O", "2i", 0.4351, 0.8498, 0.0518], ["N", "2i", 0.1208, 0.5138, 0.7495], ["N", "2i", 0.1401, 0.3482, 0.0648], ["N", "2i", 0.236, 0.0323, 0.3691], ["N", "2i", 0.2515, 0.7685, 0.2432], ["N", "2i", 0.3107, 0.0946, 0.565], ["N", "2i", 0.4936, 0.6141, 0.3512], ["Cl", "2i", 0.0349, 0.6852, 0.4568], ["Cl", "2i", 0.3259, 0.4757, 0.0774], ["Cl", "2i", 0.4465, 0.284, 0.3974]], "relaxed_in": "r²SCAN+rVV10", "starting_structure": "a measured one from the Crystallography Open Database"}, "values": {"sites": {"C1": {"Vzz_1e21_V_per_m2": -2.77, "asymmetry": 0.13}, "C2": {"Vzz_1e21_V_per_m2": 2.04, "asymmetry": 0.93}, "C3": {"Vzz_1e21_V_per_m2": 1.79, "asymmetry": 0.18}, "C4": {"Vzz_1e21_V_per_m2": -3.67, "asymmetry": 0.69}, "C5": {"Vzz_1e21_V_per_m2": 2.11, "asymmetry": 0.69}, "C6": {"Vzz_1e21_V_per_m2": -2.74, "asymmetry": 0.46}, "C7": {"Vzz_1e21_V_per_m2": 1.95, "asymmetry": 0.75}, "C8": {"Vzz_1e21_V_per_m2": -3.63, "asymmetry": 0.75}, "C9": {"Vzz_1e21_V_per_m2": 1.84, "asymmetry": 0.28}, "C10": {"Vzz_1e21_V_per_m2": -2.89, "asymmetry": 0.08}, "C11": {"Vzz_1e21_V_per_m2": -2.8, "asymmetry": 0.61}, "C12": {"Vzz_1e21_V_per_m2": 1.72, "asymmetry": 0.98}, "C13": {"Vzz_1e21_V_per_m2": 1.79, "asymmetry": 0.03}, "C14": {"Vzz_1e21_V_per_m2": -3.58, "asymmetry": 0.65}, "C15": {"Vzz_1e21_V_per_m2": -2.71, "asymmetry": 0.36}, "C16": {"Vzz_1e21_V_per_m2": -2.33, "asymmetry": 0.91}, "C17": {"Vzz_1e21_V_per_m2": -2.89, "asymmetry": 0.05}, "C18": {"Vzz_1e21_V_per_m2": 2.27, "asymmetry": 0.79}, "H1": {"Vzz_1e21_V_per_m2": 2.81, "asymmetry": 0.08, "isotope": "2H", "quadrupole_coupling_size_MHz": 0.194, "highest_NQR_line_MHz": 0.15}, "H2": {"Vzz_1e21_V_per_m2": 2.82, "asymmetry": 0.08, "isotope": "2H", "quadrupole_coupling_size_MHz": 0.195, "highest_NQR_line_MHz": 0.15}, "H3": {"Vzz_1e21_V_per_m2": 2.81, "asymmetry": 0.08, "isotope": "2H", "quadrupole_coupling_size_MHz": 0.194, "highest_NQR_line_MHz": 0.15}, "H4": {"Vzz_1e21_V_per_m2": 2.81, "asymmetry": 0.07, "isotope": "2H", "quadrupole_coupling_size_MHz": 0.194, "highest_NQR_line_MHz": 0.149}, "H5": {"Vzz_1e21_V_per_m2": 2.82, "asymmetry": 0.09, "isotope": "2H", "quadrupole_coupling_size_MHz": 0.195, "highest_NQR_line_MHz": 0.151}, "H6": {"Vzz_1e21_V_per_m2": 2.65, "asymmetry": 0.06, "isotope": "2H", "quadrupole_coupling_size_MHz": 0.183, "highest_NQR_line_MHz": 0.14}, "H7": {"Vzz_1e21_V_per_m2": 2.82, "asymmetry": 0.09, "isotope": "2H", "quadrupole_coupling_size_MHz": 0.195, "highest_NQR_line_MHz": 0.15}, "H8": {"Vzz_1e21_V_per_m2": 2.77, "asymmetry": 0.07, "isotope": "2H", "quadrupole_coupling_size_MHz": 0.191, "highest_NQR_line_MHz": 0.147}, "H9": {"Vzz_1e21_V_per_m2": 2.9, "asymmetry": 0.07, "isotope": "2H", "quadrupole_coupling_size_MHz": 0.2, "highest_NQR_line_MHz": 0.154}, "O1": {"Vzz_1e21_V_per_m2": 17.6, "asymmetry": 0.54, "isotope": "17O", "quadrupole_coupling_size_MHz": 10.9, "highest_NQR_line_MHz": 3.11}, "O2": {"Vzz_1e21_V_per_m2": 17.4, "asymmetry": 0.65, "isotope": "17O", "quadrupole_coupling_size_MHz": 10.8, "highest_NQR_line_MHz": 3.02}, "O3": {"Vzz_1e21_V_per_m2": 17.6, "asymmetry": 0.64, "isotope": "17O", "quadrupole_coupling_size_MHz": 10.9, "highest_NQR_line_MHz": 3.05}, "N1": {"Vzz_1e21_V_per_m2": -11.0, "asymmetry": 0.48, "isotope": "14N", "quadrupole_coupling_size_MHz": 5.43, "highest_NQR_line_MHz": 4.73}, "N2": {"Vzz_1e21_V_per_m2": -9.25, "asymmetry": 0.11, "isotope": "14N", "quadrupole_coupling_size_MHz": 4.57, "highest_NQR_line_MHz": 3.55}, "N3": {"Vzz_1e21_V_per_m2": -10.7, "asymmetry": 0.47, "isotope": "14N", "quadrupole_coupling_size_MHz": 5.29, "highest_NQR_line_MHz": 4.58}, "N4": {"Vzz_1e21_V_per_m2": -8.94, "asymmetry": 0.05, "isotope": "14N", "quadrupole_coupling_size_MHz": 4.42, "highest_NQR_line_MHz": 3.37}, "N5": {"Vzz_1e21_V_per_m2": -9.09, "asymmetry": 0.06, "isotope": "14N", "quadrupole_coupling_size_MHz": 4.49, "highest_NQR_line_MHz": 3.44}, "N6": {"Vzz_1e21_V_per_m2": -10.9, "asymmetry": 0.49, "isotope": "14N", "quadrupole_coupling_size_MHz": 5.39, "highest_NQR_line_MHz": 4.7}, "Cl1": {"Vzz_1e21_V_per_m2": 33.8, "asymmetry": 0.19, "Vzz_axis": "towards a neighbouring C", "isotope": "35Cl", "quadrupole_coupling_size_MHz": 66.9, "highest_NQR_line_MHz": 33.6}, "Cl2": {"Vzz_1e21_V_per_m2": 34.4, "asymmetry": 0.18, "Vzz_axis": "towards a neighbouring C", "isotope": "35Cl", "quadrupole_coupling_size_MHz": 67.9, "highest_NQR_line_MHz": 34.1}, "Cl3": {"Vzz_1e21_V_per_m2": 34.6, "asymmetry": 0.19, "Vzz_axis": "towards a neighbouring C", "isotope": "35Cl", "quadrupole_coupling_size_MHz": 68.4, "highest_NQR_line_MHz": 34.4}}}, "ground_state": {"method": "r²SCAN+rVV10", "program": "dft", "energy_above_hull_meV_per_atom": 356, "magnetic_order": "none"}, "notes_on_the_results": {"notes": ["By Löwdin's projections, Cl1's p orbital along the axis of Vzz holds 1.29 electrons, and the two across it 1.93 each on average; Cl2's p orbital along the axis of Vzz holds 1.28 electrons, and the two across it 1.93 each on average; Cl3's p orbital along the axis of Vzz holds 1.27 electrons, and the two across it 1.92 each on average. These counts move charge from anions to cations, so they compare only between sites with like neighbours, and to about 0.03 electron. In our tests such counts followed large changes of a gradient, but not always those of about 10%.", "Where the asymmetry is near 1, Vzz's sign and axis say little.", "The remaining notes are on the crystal's structure and ground state.", "Its volume ends 5% smaller than in the measured structure from which it began. The calculation leaves out thermal and zero-point expansion."]}, "run_times": {"this_property": ["r²SCAN+rVV10 single point with electric field gradients (78 atoms, 48 k-points): 63 s on 16 vCPUs (Intel Xeon).", "r²SCAN+rVV10 single point (78 atoms, 48 k-points): 1.7 min on 16 vCPUs (Intel Xeon).", "Together these used 45 vCPU-minutes."]}}